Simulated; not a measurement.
{"formula": "DyPtF7", "space_group": "P2_1/c", "property": "electric field gradients and quadrupole couplings", "method": {"name": "r²SCAN", "program": "our DFT code", "known_error": "In our tests on 74 crystals, 83 quadrupole couplings of various elements lay typically 10% from the measured ones, and within 25% four times in five, though small ones can be far off."}, "notes": ["The gradients are for atoms at rest. Vzz is the tensor's principal value of largest size. A site's number counts its element's sites in the structure's order.", "Spin–orbit coupling is left out, which can move the gradients at and beside Pt. In our tests it moved some heavy elements' by next to nothing, and Bi's in Bi₂Se₃ by over half.", "The remaining notes are on the crystal's structure and ground state.", "Dy is calculated as trivalent, with its 4f electrons held in the core, so their moment and levels are left out. Its PAW file is pslibrary's, regenerated with an added f projector that was set by agreement with VASP.", "The gap in r²SCAN is usually too narrow, but the 4f levels that are left out, above all Pr's and Tb's, can really lie inside a wide gap, and make the real one narrower still.", "With spin–orbit coupling a gap in r²SCAN is usually too narrow, so it needn't be nearer the real one than the gap without.", "The ground state's values with spin–orbit coupling are our DFT code's without it, plus the changes that VASP finds in r²SCAN, since our DFT code can't add it with our PAW files that hold 4f electrons in the core."], "caution": "The crystal's structure or ground state is in some doubt; see the notes after the results.", "values": {"sites": {"Dy": {"Vzz_1e21_V_per_m2": null}, "Pt": {"Vzz_1e21_V_per_m2": null}, "F1": {"Vzz_1e21_V_per_m2": 22.6, "asymmetry": 0.13, "Vzz_axis": "towards a neighbouring Pt"}, "F2": {"Vzz_1e21_V_per_m2": 5.14, "asymmetry": 0.51, "Vzz_axis": "at 17° to its shortest bond (to Dy)"}, "F3": {"Vzz_1e21_V_per_m2": 21.6, "asymmetry": 0.03, "Vzz_axis": "towards a neighbouring Pt"}, "F4": {"Vzz_1e21_V_per_m2": 22.6, "asymmetry": 0.1, "Vzz_axis": "towards a neighbouring Pt"}, "F5": {"Vzz_1e21_V_per_m2": 21.6, "asymmetry": 0.06, "Vzz_axis": "towards a neighbouring Pt"}, "F6": {"Vzz_1e21_V_per_m2": 23.3, "asymmetry": 0.09, "Vzz_axis": "towards a neighbouring Pt"}, "F7": {"Vzz_1e21_V_per_m2": 22.8, "asymmetry": 0.03, "Vzz_axis": "towards a neighbouring Pt"}}}, "structure": {"cell": {"a": 8.777, "b": 5.438, "c": 11.846, "beta": 117.75}, "sites": [["Dy", "4e", 0.1865, 0.239, 0.2641], ["Pt", "4e", 0.2717, 0.7423, 0.0424], ["F", "4e", 0.0229, 0.7456, 0.9492], ["F", "4e", 0.0342, 0.5948, 0.7315], ["F", "4e", 0.2557, 0.5546, 0.1755], ["F", "4e", 0.2756, 0.0382, 0.1345], ["F", "4e", 0.2756, 0.0616, 0.4577], ["F", "4e", 0.2936, 0.564, 0.4133], ["F", "4e", 0.4795, 0.2269, 0.3604]], "relaxed_in": "r²SCAN", "starting_structure": "a calculated one from the Materials Project"}, "ground_state": {"method": "r²SCAN", "program": "our DFT code", "energy_above_hull_meV_per_atom": 0, "magnetic_order_without_4f_moments": "none"}, "notes_on_the_results": {"notes": ["In 10²¹ V/m², Vzz comes out as −10.6 (asymmetry 0.17) at Dy. That isn't given as a value, since the 4f electrons are frozen as a round shell, which leaves out their own gradient.", "In 10²¹ V/m², Vzz comes out as −1.67 (asymmetry 0.75) at Pt. That isn't given as a value, since it's what is left of large parts that cancel, on which our codes have disagreed.", "By Löwdin's projections, F1's p orbital along the axis of Vzz holds 1.64 electrons, and the two across it 1.96 each on average; F6's p orbital along the axis of Vzz holds 1.64 electrons, and the two across it 1.96 each on average; F7's p orbital along the axis of Vzz holds 1.65 electrons, and the two across it 1.96 each on average. These counts move charge from anions to cations, so they compare only between sites with like neighbours, and to about 0.03 electron. In our tests such counts followed large changes of a gradient, but not always those of about 10%.", "The remaining notes are on the crystal's structure and ground state.", "The ground state's band edges weren't searched for again with spin–orbit coupling, so its gap with that may be too wide."]}, "run_times": {"this_property": ["Our DFT code, r²SCAN single point with electric field gradients (36 atoms, 80 k-points): 22 s on 16 vCPUs (AMD EPYC).", "Our DFT code, r²SCAN single point (36 atoms, 80 k-points): 29 s on 16 vCPUs (AMD EPYC).", "Together these used 14 vCPU-minutes."]}}